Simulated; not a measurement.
{"formula": "Mg2TiO4", "space_group": "P4_122", "property": "point defect", "of": {"defect": "Sm on Mg's site", "site": ["Mg", "4c", 0.2521, 0.2521, 0.375]}, "method": {"name": "HSE06 supercell at one k-point, with the atoms held where r²SCAN left them after a search in PBEsol, and corrected for its size, with the 4f electrons of Sm held in the core, as many as Sm³⁺ has", "program": "VASP 6.6.1, with our DFT code for the band gap and the permittivities, and pydefect 0.10.1 for the correction", "known_error": "This sort of defect wasn't checked systematically, but donors' levels deeper than 0.1 eV were 0.3 eV from measured ones on average, and anion vacancies' 0.5 eV; any level at which the 4f shell of Sm gains or loses an electron is missing, and so is any charge that needs one."}, "notes": ["Only the nearest neighbours are listed, so longer bonds may be left out.", "In such a compound of Ti, HSE06's gap may be too wide as well as too narrow, and the levels' depths err with it.", "The remaining notes are on the crystal's structure and ground state.", "In a wide-gap oxide of Ti, V, Nb, Ta, Mo or W, the gap in r²SCAN is typically 0 to 15% below the measured edge of absorption, by our tests."], "caution": "Some of these results are doubtful; see the notes after them.", "values": {"host_band_gap_eV": 5.23, "stable_charges": [1, 0], "further_charges_may_be_stable": true, "transition_levels": [{"charges": "+1/0", "above_valence_band_eV": 4.43, "below_conduction_band_eV": 0.8}]}, "structure": {"cell": {"a": 5.978, "c": 8.396}, "sites": [["Mg", "4a", 0, 0.2485, 0], ["Mg", "4c", 0.2521, 0.2521, 0.375], ["Ti", "4b", 0.5, 0.2365, 0], ["O", "8d", 0.0266, 0.2627, 0.7523], ["O", "8d", 0.2607, 0.4831, 0.9834]], "relaxed_in": "r²SCAN", "starting_structure": "a calculated one from the Materials Cloud three-dimensional crystals database, as copied in the data set Massive Atomic Diversity"}, "ground_state": {"method": "r²SCAN", "program": "our DFT code", "energy_above_hull_meV_per_atom": 5, "magnetic_order": "none"}, "notes_on_the_results": {"notes": ["Charges from +1 to −1 were calculated, in a supercell of 112 atoms whose images lie 11.9 Å apart. There, at one mean-value k-point, away from Γ, VASP relaxed seven defect structures with PBEsol, and then, with r²SCAN, the best at each charge that the defect held. A relaxation stops, often at its first step in the second functional, once it is predicted to gain under 4 meV more in the first or 8 meV in the second, and that gain is counted. One that runs out of steps may have up to 50 meV left. The size correction (after Kumagai and Oba) uses a static permittivity of 13.0 to 18.7 by axis. Of two sites it is on the one that is lowest at a charge of +1, by 0.79 eV in PBEsol. Its other charges were started only there, and on another site its levels may differ.", "VASP then ran HSE06 on two of the defect's structures and on the perfect cell, with the atoms held. Those are the states that were stable in r²SCAN or might become so, and the hybrid hasn't tested any other charge. The valence-band top is the perfect cell's highest level, moved by r²SCAN's step from its k-point to the true top, and the gap of 5.2 eV is HSE06's by our DFT code.", "As the Fermi level rises through the gap, the defect's charge goes from +1 to 0. (+1/0) lies 4.43 eV above the valence-band top and 0.80 eV below the conduction-band bottom. No negative state was found to be stable in the gap (but no starting structure put a second electron into the first one's distortion).", "Counting from the valence-band top, the study from r²SCAN's energies, in the same gap, has (+1/0) at 4.21 eV. That study's energy at a charge of 0 isn't plain r²SCAN's, whose self-interaction tends to spread a carrier. The trapped electron's energy is taken from its orbital, as calculated in the same structure without that carrier.", "At a charge of +1, it has 4 O at 2.16 Å, where Mg had 4 O at 1.98 Å. At a charge of 0, with one unpaired electron and 94% of the atoms' spin on two Ti, it has 4 O at 2.12 to 2.16 Å, where Mg had 4 O at 1.98 Å.", "At a charge of +1, HSE06 leaves a force of 0.8 eV/Å, net of any in the perfect cell, on an atom, so that state might gain up to some tenths of an eV by relaxing. With self-interaction taken out, the study in r²SCAN traps an electron 1.03 eV from the conduction-band bottom, at a charge of 0. Methods can differ by half an eV or more on such a carrier, even on one structure.", "The 4f electrons of Sm are held in the core, so any band edge, level or trapping that they would bring is left out. At a charge of −1 the extra electrons spread widely from each of the search's usual starting structures that settled in PBEsol, whose conduction band lies too low. So two distorted starting structures were relaxed again at a k-point where that band lies 0.07 eV higher. None gave a settled structure with those electrons localised in the gap. A DX centre isn't ruled out."]}, "run_times": {"this_property": ["Our DFT code, r²SCAN single point (28 atoms, 36 k-points): 13 s on 4 vCPUs (AMD EPYC).", "Our DFT code, HSE06 single point (28 atoms, 32 k-points): 52 s on 16 vCPUs (AMD EPYC).", "Our DFT code, r²SCAN single point with band energies (28 atoms, 64 k-points, bands at 4 k-points): 22 s on 4 vCPUs (AMD EPYC).", "Our DFT code, r²SCAN DFPT Γ-point phonons, permittivity and Born charges with their ground state (28 atoms, 36 k-points, further k-points of its own for the field's response): 76 s on 16 vCPUs (AMD EPYC).", "pydefect, finite-size charge corrections, 14 runs: 2 to 3 s each on 4 vCPUs, summing to 35 s.", "Its runs, timed or not, include those on the perfect crystal, and the semilocal search for the defect's structures."]}}